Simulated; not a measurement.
{"formula": "LaY2N3", "space_group": "C2/m", "property": "band gap", "method": {"name": "HSE06, without phonons or spin–orbit coupling, but for the values that name the coupling", "program": "dft", "known_error": "In our tests on 150 semiconductors to which it gave 1 to 4 eV, HSE06 missed the measured gap by 0.3 eV on average, and was up to about 1 eV too narrow in ionic ones."}, "notes": ["Coordinates of k are in the reciprocal axes of the conventional cell."], "values": {"band_gap_eV": 1.07, "gap_type": "indirect", "valence_top_at": "Γ", "conduction_bottom_at": "zone-boundary point k = (0, 1, 0)", "least_direct_gap_eV": 1.19, "least_direct_gap_at": "zone-boundary point k = (0.5, 0.5, −0.5)", "band_gap_with_spin_orbit_eV": 1.05}, "structure": {"cell": {"a": 6.165, "b": 10.684, "c": 6.171, "beta": 109.42}, "sites": [["La", "4g", 0, 0.3328, 0], ["Y", "2a", 0, 0, 0], ["Y", "2d", 0, 0.5, 0.5], ["Y", "4h", 0, 0.1636, 0.5], ["N", "4i", 0.2358, 0, 0.7407], ["N", "8j", 0.2478, 0.161, 0.2603]], "relaxed_in": "r²SCAN", "starting_structure": "a calculated one from the Alexandria database"}, "ground_state": {"method": "r²SCAN", "program": "dft", "energy_above_hull_meV_per_atom": 50, "band_gap_eV": 0.61, "magnetic_order": "none"}, "notes_on_the_results": {"notes": ["The gap with spin–orbit coupling is HSE06's, less the 0.02 eV that the coupling takes from the gap in r²SCAN on this structure."]}, "run_times": {"this_property": ["HSE06 single point with band energies (12 atoms, 100 k-points, bands at 2 k-points): 34 s on 16 vCPUs (AMD EPYC).", "r²SCAN+SOC single point with band energies (12 atoms, 100 k-points, with a search for the band edges over many further k-points): 17 s on 16 vCPUs (AMD EPYC).", "Together these used 14 vCPU-minutes.", "Of these, the runs added for a study of the band edges with spin–orbit coupling (methods run: r²SCAN+SOC) used 4.5 vCPU-minutes.", "A calculation may also rest on runs that weren't added for it."]}}